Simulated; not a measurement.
{"material": "NiAl", "structure_type": "CsCl type", "space_group": "Pm-3m (221)", "method": "Plane-wave PAW DFT, on a perfect, fully ordered crystal. r²SCAN, PBEsol and RPBE each relaxed it at 0 K within its space group, and searched its primitive cell for a lower electronic or magnetic state. Each keeps its own lattice. The main method is r²SCAN, whose lattice and moments any further method takes, with no such search. Spin–orbit coupling is left out unless it's named. Each film or square line is a flawless single crystal at 295 K, with the bulk's bands, and with walls that are assumed to scatter every electron diffusely. Grain boundaries, liners, surface states and confinement are left out, so the narrowest widths only show that model's limit. It's solved in the relaxation-time approximation, in which each state takes the transport time of the nearest patch of the Fermi surface in the bulk's full Boltzmann solution for scattering by phonons. A mean is over 192 evenly spread orientations, as for long grains in series.", "lab_check": "This model passed its lab check on elemental metals' films. With diffuse faces the main method differed from 16 measured rises in resistivity of thin single-crystal films, of 6 elemental metals and nearly all from one laboratory, by 39% on average (12 too low), where our limit for passing is 50%, and gave about half of the one magnet's. It differed from 12 less certain values by a factor of 1.5 on average. An earlier study of this model missed a stricter limit on more films. Lines are unchecked. No compound has a firm check.", "conventional_cell_by_method": {"r²SCAN": {"a_A": 2.8638}, "PBEsol": {"a_A": 2.8621}, "RPBE": {"a_A": 2.9167}}, "primitive_cell_in_r²SCAN": {"vectors_A": [[2.8638, 0.0, 0.0], [0.0, 2.8638, 0.0], [0.0, 0.0, 2.8638]], "fractional_sites": [["Ni", 0.0, 0.0, 0.0], ["Al", 0.5, 0.5, 0.5]]}, "largest_difference_from_a_fuller_solution_on_the_Cartesian_axes_at_5_to_20_nm_percent": {"r²SCAN": 0.8, "PBEsol": 0.8, "RPBE": 0.8}, "widths_nm": [2, 3, 4, 5, 7, 10, 15, 20, 30, 50], "mean_resistivity_uohm_cm": {"r²SCAN": {"bulk": 5.29, "film": [21.7, 17.0, 14.5, 12.9, 11.0, 9.43, 8.15, 7.46, 6.75, 6.15], "line": [42.8, 30.8, 24.7, 21.0, 16.7, 13.4, 10.8, 9.48, 8.1, 6.96]}, "PBEsol": {"bulk": 5.34, "film": [21.7, 17.0, 14.4, 12.9, 11.0, 9.43, 8.15, 7.48, 6.77, 6.18], "line": [42.5, 30.6, 24.5, 20.9, 16.6, 13.4, 10.8, 9.47, 8.1, 6.98]}, "RPBE": {"bulk": 6.0, "film": [23.0, 18.1, 15.5, 13.8, 11.8, 10.2, 8.9, 8.2, 7.46, 6.86], "line": [44.5, 32.1, 25.9, 22.1, 17.7, 14.3, 11.6, 10.2, 8.82, 7.67]}}, "least_and_most_of_the_orientations_tried_in_r²SCAN_uohm_cm": {"film": {"5 nm": [11.8, 13.9], "10 nm": [8.97, 10.0], "20 nm": [7.14, 7.85]}, "line": {"5 nm": [19.8, 22.3], "10 nm": [12.8, 13.9], "20 nm": [9.06, 9.79]}}, "by_top_face_in_r²SCAN_uohm_cm": {"(001), with the current along [100]": {"film": {"5 nm": 13.5, "10 nm": 10.0, "20 nm": 7.85}, "line": {"5 nm": 20.1, "10 nm": 13.6, "20 nm": 9.79}}, "(001), with the current at right angles to [100]": {"film": {"5 nm": 13.5, "10 nm": 10.0, "20 nm": 7.85}, "line": {"5 nm": 20.1, "10 nm": 13.6, "20 nm": 9.79}}, "(110), with the current along [001]": {"film": {"5 nm": 11.8, "10 nm": 9.08, "20 nm": 7.41}, "line": {"5 nm": 19.8, "10 nm": 13.4, "20 nm": 9.69}}, "(110), with the current at right angles to [001]": {"film": {"5 nm": 12.6, "10 nm": 9.04, "20 nm": 7.14}, "line": {"5 nm": 22.2, "10 nm": 13.9, "20 nm": 9.64}}, "(111), with the current along [10-1]": {"film": {"5 nm": 13.8, "10 nm": 9.67, "20 nm": 7.5}, "line": {"5 nm": 22.3, "10 nm": 13.9, "20 nm": 9.66}}, "(111), with the current at right angles to [10-1]": {"film": {"5 nm": 13.8, "10 nm": 9.67, "20 nm": 7.5}, "line": {"5 nm": 20.8, "10 nm": 13.3, "20 nm": 9.37}}}, "mean_resistivity_of_a_10_nm_line": {"range_across_methods_as_percent_of_their_mean": 6.6, "over_copper's_in_the_same_functional": {"r²SCAN": 1.65, "PBEsol": 1.67, "RPBE": 1.65}}, "mean_resistivity_of_a_5_nm_line": {"range_across_methods_as_percent_of_their_mean": 5.5, "over_copper's_in_the_same_functional": {"r²SCAN": 1.45, "PBEsol": 1.46, "RPBE": 1.43}}, "run_times": ["r²SCAN relaxation of the crystal, with a search for lower electronic states, in the DFT code (2 atoms): 15 s on 16 vCPUs (AMD EPYC).", "PBEsol relaxation of the crystal, with a search for lower electronic states, in the DFT code (2 atoms): 10 s on 32 vCPUs (AMD EPYC).", "RPBE relaxation of the crystal, with a search for lower electronic states, in the DFT code (2 atoms): 13 s on 32 vCPUs (AMD EPYC).", "r²SCAN phonons and phonon-limited resistivity, in the DFT code (2 atoms): 148 s on 32 vCPUs (AMD EPYC).", "PBEsol phonons and phonon-limited resistivity, in the DFT code (2 atoms): 67 s on 32 vCPUs (AMD EPYC).", "RPBE phonons and phonon-limited resistivity, in the DFT code (2 atoms): 74 s on 32 vCPUs (AMD EPYC)."]}